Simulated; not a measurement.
{"formula": "Gd3InN", "space_group": "Pm-3m", "property": "relaxed structure and formation energy", "method": {"name": "r²SCAN", "program": "dft", "known_error": "On compounds other than oxides and halides in our tests, it missed measured formation enthalpies by 0.06 eV per atom and volumes by 1.6% on average. Its competing phases and elements may have used one too. Put on one zero, their energies agreed within 0.13 meV per atom in nine of ten, but about one magnetic run in fifty ended in another state."}, "notes": ["A learned potential took the relaxation's first steps, and DFT finished it. No distortion of lower symmetry was looked for, except any that an order of spins or orbitals brings, so the crystal may be unstable against one.", "The hull is built from a list of measured and predicted phases of these elements, in the same method. Most of those were relaxed by a learned potential and then loosely by DFT, which in a few left the potential's cell as it was.", "The states at the Fermi level are averaged over about 0.1 eV.", "Our list of phases has no other structure of this formula, so none was compared.", "r²SCAN can choose the wrong magnetic order in a metal."], "structure": {"cell": {"a": 4.876}, "sites": [["Gd", "3c", 0, 0.5, 0.5], ["In", "1a", 0, 0, 0], ["N", "1b", 0.5, 0.5, 0.5]], "relaxed_in": "r²SCAN", "before_relaxation": {"source": "a measured one from the Crystallography Open Database", "space_group": "Pm-3m", "cell": {"a": 4.863}, "sites": [["Gd", "3c", 0, 0.5, 0.5], ["In", "1a", 0, 0, 0], ["N", "1b", 0.5, 0.5, 0.5]]}}, "values": {"formation_energy_eV_per_atom": -1.077, "energy_above_hull_meV_per_atom": 0, "cohesive_energy_eV_per_atom": 4.93, "band_gap_eV": 0.0, "states_at_fermi_level_per_eV_per_atom": 0.31, "unenhanced_sommerfeld_coefficient_mJ_per_K2_per_mol_of_atoms": 0.73, "density_g_per_cm3": 8.6, "volume_Å3_per_atom": 23.19, "magnetic_order": "ferromagnetic", "kind_of_order_is_decided_in_this_method": true, "net_moment_μB_per_formula_unit": 21.92, "dimensions_of_bonding": 3, "is_polar": false, "nearest_neighbours_Å": {"Gd–N": 2.44, "Gd–In": 3.45}, "neighbours": {"Gd": "2 N at 2.44 Å (180° apart), 8 Gd at 3.45 Å and 4 In at 3.45 Å", "In": "12 Gd at 3.45 Å [cuboctahedron]", "N": "6 Gd at 2.44 Å [NGd₆ octahedron]"}, "lowest_mixture_of_other_formulas": [{"formula": "Gd2In", "space_group": "P6_3/mmc", "share_of_atoms": 0.6, "formation_energy_eV_per_atom": -0.482, "structure_is_from": "the Materials Project"}, {"formula": "GdN", "space_group": "Fm-3m", "share_of_atoms": 0.4, "formation_energy_eV_per_atom": -1.779, "structure_is_from": "the Materials Project"}], "energy_above_that_mixture_meV_per_atom": -76}, "measured": ["Measured at an unlisted temperature: a = 4.863 Å (Kirchner et al., Solid State Sciences 5, 1247, 2003; COD 1533897). The relaxed volume is 0.8% larger.", "Measured: volume 23.00 Å³/atom (diffraction)."], "notes_on_the_results": {"notes": ["The formation energy is relative to ferromagnetic hcp Gd, tetragonal In and N₂ molecules.", "The relaxed crystal is itself among the listed phases, one from the Materials Project, and the Materials Project or the COD lists a sample in its space group."]}, "run_times": {"relaxation_and_ground_state": ["r²SCAN single point, 9 runs (spin-polarised): from 7 s (5 atoms, 5×5×5 k-mesh) to 24 s (5 atoms, 1,024 k-points) on 4 vCPUs (AMD EPYC), summing to 2.3 min.", "r²SCAN single point, 3 runs (spin-polarised): from 15 s (20 atoms, 108 k-points, light settings) to 26 s (20 atoms, 256 k-points) on 16 vCPUs (AMD EPYC), summing to 58 s.", "r²SCAN relaxation (5 atoms, 500 k-points, spin-polarised, 4 steps): 18 s on 4 vCPUs (AMD EPYC).", "r²SCAN relaxation, 2 runs (spin-polarised, 4 steps): 19 s (10 atoms, 192 k-points) and 21 s (20 atoms, 108 k-points) on 16 vCPUs (AMD EPYC).", "r²SCAN single point with band energies (5 atoms, 1,024 k-points, bands at 85 k-points, spin-polarised): 31 s on 4 vCPUs (AMD EPYC).", "Together these used 39 vCPU-minutes."]}}